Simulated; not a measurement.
{"formula": "Mg7Si4O14(OH)2", "space_group": "C2", "property": "relaxed structure and ground state", "method": {"name": "optB86b-vdW", "program": "VASP 6.6.1", "in_general": "The crystal is relaxed with density functional theory in VASP, a plane-wave PAW code, using optB86b-vdW, a nonlocal van der Waals functional, with spin. DFT starts from a learned potential's guess (PET-MAD or PET-OMat) where that lies near the starting structure, and from the starting structure too where the guess goes far. A few collinear magnetic orders are tried wherever a moment survives, and the relaxation keeps the starting symmetry unless such an order lowers it. All this is at 0 K, for perfectly ordered crystals, without zero-point energy, spin–orbit coupling or a Hubbard U. VASP gives the energies, forces and stresses, and our own optimiser moves the atoms and the cell, with the stress corrected for the finite cutoff.", "caveats": ["Real hydrous wadsleyite has its Mg vacancies mostly on one site, at random, with H on the O beside them. This is an ordered model of it."]}, "structure": {"cell": {"a": 10.247, "b": 11.658, "c": 5.696, "beta": 126.47}, "sites": [["Mg", "2a", 0, 0, 0], ["Mg", "2a", 0, 0.2677, 0], ["Mg", "2b", 0, -0.0085, 0.5], ["Mg", "4c", 0.2211, 0.6335, 0.9801], ["Mg", "4c", 0.2277, 0.3775, -0.0518], ["H", "4c", 0.0689, 0.169, 0.4141], ["Si", "4c", 0.1371, 0.5043, 0.3814], ["Si", "4c", 0.134, 0.7605, 0.389], ["O", "4c", 0.0107, 0.3988, 0.2522], ["O", "4c", 0.0035, 0.8685, 0.2517], ["O", "4c", 0.0177, 0.1284, 0.767], ["O", "4c", 0.0336, 0.632, 0.2859], ["O", "4c", 0.2491, 0.5062, 0.2586], ["O", "4c", 0.2515, 0.5085, 0.7443], ["O", "4c", 0.243, 0.7532, 0.2668], ["O", "4c", 0.2475, 0.7591, 0.7509]], "relaxed_in": "optB86b-vdW", "starting_structure": "a guess, made by putting two H in place of one Mg in eight in wadsleyite from the Crystallography Open Database", "before_relaxation": {"space_group": "C2", "cell": {"a": 10.033, "b": 11.438, "c": 5.7, "beta": 124.62}, "sites": [["Mg", "2a", 0, 0, 0], ["Mg", "2a", 0, 0.245, 0], ["Mg", "2b", 0, 0, 0.5], ["Mg", "4c", 0.2203, 0.6225, 0.9703], ["Mg", "4c", 0.25, 0.3725, 0], ["H", "4c", 0.0591, 0.1629, 0.3849], ["Si", "4c", 0.1331, 0.4923, 0.3831], ["Si", "4c", 0.1331, 0.7527, 0.3831], ["O", "4c", 0.0054, 0.3827, 0.2554], ["O", "4c", 0.0054, 0.8623, 0.2554], ["O", "4c", 0.0331, 0.1225, 0.7831], ["O", "4c", 0.0331, 0.6225, 0.2831], ["O", "4c", 0.2425, 0.4951, 0.2538], ["O", "4c", 0.2425, 0.4951, 0.7312], ["O", "4c", 0.2425, 0.7499, 0.2538], ["O", "4c", 0.2425, 0.7499, 0.7312]]}}, "values": {"volume_Å3_per_atom": 9.43, "density_g_per_cm3": 3.28, "formation_energy_eV_per_atom": -2.761, "band_gap_eV": 4.49, "least_direct_gap_eV": 4.49, "magnetic_order": "none"}, "notes_on_the_results": {"notes": ["Relaxed Mg₇Si₄O₁₄(OH)₂: space group C2, 29 atoms in the primitive cell, 9.43 Å³ per atom, 3.28 g/cm³", "Neighbours: Mg1 and Mg3 have 6 O at 2.03 to 2.14 Å [MgO₆ octahedron, angles 83 to 97°]. Mg2, Mg4 and Mg5 have 6 O at 2.00 to 2.28 Å [MgO₆ octahedron, uneven bonds, angles 79 to 108°]. H has 1 O at 0.99 Å, and faces 1 O at 1.95 Å (O–H···O 170°). Si1 and Si2 have 4 O at 1.61 to 1.72 Å [SiO₄ tetrahedron, angles 102 to 114°]. O1 and O7 have 1 Si at 1.61 to 1.63 Å and 2 Mg at 2.00 to 2.06 Å. O2, O5, O6 and O8 have 1 Si at 1.66 Å and 3 Mg at 2.02 to 2.28 Å. O3 has 1 H at 0.99 Å and 4 Mg at 2.08 to 2.17 Å. O4 has 2 Si at 1.71 and 1.72 Å (121° apart) and 1 Mg at 2.10 Å. The shortest Mg–Mg distance is 2.83 Å, Si–Si 2.99 Å and Mg–Si 3.15 Å.", "DFT ends in this structure both from the starting structure and from a learned potential's guess.", "Formation energy: −2.761 eV per atom, from hcp Mg (space group P6_3/mmc), H₂ molecules, Si (space group Fd-3m) and O₂ molecules.", "Magnetism: no moments survive from a start with parallel spins.", "Band gap (optB86b-vdW): 4.49 eV, direct, at Γ."]}, "run_times": {"this_calculation": ["The learned potential PET-MAD, first guess at the structure, which DFT may not use (29 atoms): 25 s on 4 vCPUs (AMD EPYC).", "VASP, optB86b-vdW single point, 3 runs (29 atoms): from 88 s to 2.2 min (both of those: 24 k-points, spin-polarised, light settings) on 32 vCPUs (AMD EPYC), summing to 5.7 min.", "The learned potential PET-OMat, finite-difference Hessian to precondition DFT's relaxation, 2 runs (29 atoms): 25 to 26 s each on 4 vCPUs (AMD EPYC).", "VASP, optB86b-vdW relaxation, 2 runs (29 atoms): 3.7 min (24 k-points, 4 steps) and 3.9 min (12 k-points, 7 steps) on 32 vCPUs (AMD EPYC).", "VASP, optB86b-vdW single point with band energies (29 atoms, 36 k-points, bands at 88 k-points): 3.7 min on 32 vCPUs (AMD EPYC).", "Together these used 9.1 vCPU-hours."]}}